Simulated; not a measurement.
{"formula": "ScVO4", "space_group": "P2/c", "property": "dielectric response", "method": {"name": "r²SCAN perturbation theory, at 0 K", "program": "our DFT code", "known_error": "In our tests against measurements, in r²SCAN, electronic permittivities over 5, in transition metals' compounds, were typically 16% too high (12 crystals), and static ones over 40 were from 6 to 130% too high, the largest worst (8, mostly measured at room temperature)."}, "notes": ["The indices and the reflectance, at normal incidence, hold well below the gap and above the vibrations, and the polarisability is by Clausius and Mossotti's relation. A single permittivity is a mean over directions, and the single index and the reflectance follow from the mean electronic permittivity. The principal indices are listed lowest first, and the birefringence is their spread.", "Tensors have x along a and y in the plane of a and b, and a Born tensor is that of the atom at its site's listed position, with a row for each direction of the field. An element's sites are numbered in the structure's order.", "The listed frequencies are harmonic, at Γ and transverse, with each degenerate set given once. Stability away from Γ wasn't calculated.", "The remaining notes are on the crystal's structure and ground state.", "In our tests on thirteen oxides of pentavalent V, the gap in r²SCAN was from 13% narrower than the measured one to 30% wider, and more often wider."], "structure": {"cell": {"a": 4.75, "b": 5.249, "c": 4.947, "beta": 96.97}, "sites": [["Sc", "2e", 0, 0.2473, 0.25], ["V", "2f", 0.5, 0.6972, 0.25], ["O", "4g", 0.2512, 0.0971, 0.5981], ["O", "4g", 0.2653, 0.4215, -0.0023]], "relaxed_in": "r²SCAN", "starting_structure": "a calculated one from the Open Quantum Materials Database"}, "values": {"static_permittivity": 61.1, "electronic_permittivity": 6.02, "ionic_permittivity": 55.1, "refractive_index": 2.45, "principal_refractive_indices": [2.341, 2.469, 2.547], "birefringence": 0.207, "reflectance_below_the_gap": 0.177, "electronic_polarisability_Å3_per_formula_unit": 9.15, "static_permittivity_tensor": [[135, 0, 36.0], [0, 16.9, 0], [36.0, 0, 31.7]], "electronic_permittivity_tensor": [[6.48, 0, 0.04], [0, 5.48, 0], [0.04, 0, 6.1]], "born_charges_e": [{"site": "Sc", "mean": 4.54, "tensor": [[5.41, 0, 0.17], [0, 3.65, 0], [0.03, 0, 4.57]]}, {"site": "V", "mean": 5.3, "tensor": [[5.65, 0, 0.06], [0, 4.85, 0], [0.35, 0, 5.39]]}, {"site": "O1", "mean": -2.41, "tensor": [[-2.63, -1.16, -1.13], [-1.33, -2.41, -0.46], [-1.24, -0.4, -2.2]]}, {"site": "O2", "mean": -2.51, "tensor": [[-2.9, 0.01, 1.02], [0.1, -1.84, -0.43], [1.05, -0.33, -2.78]]}], "infrared_active_frequencies_cm-1": [60, 177, 243, 283, 294, 311, 363, 364, 430, 434, 537, 558, 631, 734, 790], "permittivity_that_each_adds": [41.7, 1.55, 1.41, 0.5, 0.72, 3.14, 0.01, 0.49, 1.02, 2.05, 1.07, 0.14, 0.43, 0.78, 0.15], "other_optical_frequencies_cm-1": [122, 128, 146, 218, 256, 263, 267, 326, 353, 410, 418, 446, 527, 532, 685, 697, 755, 864], "highest_polar_longitudinal_frequency_cm-1": 913}, "measured": ["Measured on ScVO4 (I41/a): highest zone-centre phonon 826.1 cm⁻¹ (powder, Raman)."], "ground_state": {"method": "r²SCAN", "program": "our DFT code", "energy_above_hull_meV_per_atom": 57, "magnetic_order": "none"}, "repeats": [{"of": "the dielectric response", "report": ["VASP calculated the response to a field from finite fields, and the vibrations at Γ from displacements in r²SCAN, for the crystal as our DFT code relaxed it.", "Electronic permittivity ε∞, with the ions held: 5.47 along b, and from 6.09 to 6.48 in the plane of a and c, with a mean of 6.01. Well below the gap and above the vibrations, the mean gives a refractive index of 2.452, and the birefringence is 0.207.", "Born charges in e, as means over directions: Sc +4.54 (principal values +3.65, +4.56 and +5.42), V +5.28 (principal values +4.83, +5.26 and +5.74), O1 −2.41 (principal values −4.40, −1.86 and −0.96), O2 −2.50 (principal values −3.91, −2.03 and −1.56).", "Static permittivity, with the ions free and the cell held: 16.9 along b, and from 20.4 to 145 in the plane of a and c, with a mean of 60.8. Of the 54.8 that the ions add to the mean, 41.3 comes from the vibration at 60 cm⁻¹ (kinetic energy 73% O and 26% Sc). The polar vibrations' mean frequency, weighted by what each adds and taken over inverse squares, is 68 cm⁻¹.", "Optical vibrations at Γ, without the longitudinal shift, run from 60 to 867 cm⁻¹, and number 33. The lowest one's kinetic energy is 73% O and 26% Sc, and the highest one's 86% O and 13% V. With the field that a long polar wave brings, the highest frequency in any direction is 915 cm⁻¹, and that vibration's kinetic energy is 67% O and 31% V.", "VASP's response to a field is on a fixed k-mesh, and unlike our DFT code's has no test of its own error. We set its finite fields up to 2.5 times as strong as those from which VASP warns of tunnelling."]}], "notes_on_the_results": {"notes": ["Of the 55.1 that the ions add to the mean permittivity, 41.7 comes from the vibration at 60 cm⁻¹ (kinetic energy 73% O and 26% Sc). The polar vibrations' mean frequency, weighted by what each adds and taken over inverse squares, is 68 cm⁻¹.", "The lowest optical vibration's kinetic energy is 73% O and 26% Sc, and the highest one's 86% O and 13% V.", "The structure's symmetry forbids piezoelectricity.", "The remaining notes are on the crystal's structure and ground state.", "The crystal lies 57 meV per atom above another structure of this formula, a measured one (COD 4501809) in space group I4_1/amd."]}, "run_times": {"this_property": ["Our DFT code, r²SCAN DFPT Γ-point phonons, permittivity and Born charges with their ground state (12 atoms, 126 k-points, further k-points of its own for the field's response): 22 s on 16 vCPUs (AMD EPYC).", "Our DFT code, r²SCAN DFPT Γ-point phonons with their ground state (12 atoms, 490 k-points): 53 s on 16 vCPUs (AMD EPYC).", "Together these used 20 vCPU-minutes."]}}